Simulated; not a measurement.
{"formula": "BaBi2F12", "space_group": "P-1", "property": "Seebeck coefficient against doping and temperature", "of": {"carriers": "electrons"}, "method": {"name": "Boltzmann equation at a constant relaxation time, on HSE06's bands with spin–orbit coupling, as our own script fitted them to its levels and r²SCAN's", "program": "The DFT code and BoltzTraP2 26.3.1", "known_error": "In our only tests with gaps over 1 eV in r²SCAN, on three oxides and TiCoSb, whose gaps reach 2.2 eV, it fell short of all 14 measured coefficients, typically by a third."}, "notes": ["BoltzTraP2 interpolated the bands from 160 k-points that symmetry leaves distinct, and misses further points near the edges by about 2 meV.", "Each mass is that of one parabolic band with as many electrons and the same conductivity or Seebeck coefficient.", "The values without an axis are for grains of all orientations side by side. In so low a symmetry the axes are the conductivity's principal ones, which are found anew at each doping and temperature.", "While one sign of carrier conducts, the coefficient depends on how the relaxation time changes with energy, and not on its length. The second set of values has scattering in proportion to the density of states, which in doped crystals missed measurements by more, nearly always falling short, and sometimes had the wrong sign.", "The highest power factor is sought among the dopings of 10¹⁷ to 10²¹ per cm³ that give the coefficient the carriers' own sign, and leave the Fermi level within 0.5 eV of the gap.", "Doping only moves the Fermi level in the static crystal's bands, which is crude at 10²¹ per cm³. Phonon drag and polarons are left out, and whether the crystal can be so doped or so heated isn't calculated.", "The remaining notes are on the crystal's structure and ground state.", "The gap of a halide in r²SCAN+rVV10 is typically 25 to 35% too narrow, by our tests."], "caution": "Some of these results are doubtful; see the notes after them.", "structure": {"cell": {"a": 4.957, "b": 4.97, "c": 9.002, "alpha": 102.12, "beta": 91.42, "gamma": 97.22}, "sites": [["Ba", "1a", 0, 0, 0], ["Bi", "2i", 0.4047, 0.3083, 0.7122], ["F", "2i", 0.1116, 0.4605, 0.8519], ["F", "2i", 0.1667, 0.9466, 0.7056], ["F", "2i", 0.2351, 0.406, 0.5352], ["F", "2i", 0.2933, 0.8642, 0.3908], ["F", "2i", 0.3693, 0.3193, 0.2177], ["F", "2i", 0.4555, 0.7808, 0.0888]], "relaxed_in": "r²SCAN+rVV10", "starting_structure": "a guess, made by putting other elements into another crystal's structure, and relaxing or resizing it with learned potentials"}, "values": {"net_doping_per_cm3": [1e+18, 1e+19, 1e+20, 1e+21], "seebeck_coefficient_microvolt_per_K": {"300 K": [-484, -288, -117, -24], "600 K": [-575, -378, -190, -48], "900 K": [-627, -429, -236, -72]}, "seebeck_coefficient_with_scattering_by_density_of_states_microvolt_per_K": {"300 K": [-430, -237, -77, 7], "600 K": [-518, -322, -137, 0], "900 K": [-568, -370, -178, -14]}, "seebeck_coefficient_by_axis_microvolt_per_K": {"best conducting": {"300 K": [-484, -288, -117, -29], "600 K": [-573, -376, -187, -57], "900 K": [-622, -424, -231, -80]}, "second": {"300 K": [-484, -289, -118, -24], "600 K": [-576, -379, -192, -59], "900 K": [-629, -431, -238, -83]}, "third": {"300 K": [-484, -288, -117, -19], "600 K": [-576, -379, -192, -25], "900 K": [-630, -432, -239, -47]}}, "conductivity_over_relaxation_time_1e18_per_ohm_m_s": {"300 K": [0.029, 0.29, 2.7, 18], "600 K": [0.026, 0.26, 2.5, 17], "900 K": [0.023, 0.23, 2.2, 15]}, "conductivity_over_relaxation_time_by_axis_1e18_per_ohm_m_s": {"best conducting": {"300 K": [0.031, 0.31, 2.9, 19], "600 K": [0.028, 0.28, 2.6, 18], "900 K": [0.024, 0.24, 2.3, 16]}, "second": {"300 K": [0.028, 0.28, 2.7, 18], "600 K": [0.026, 0.25, 2.4, 17], "900 K": [0.022, 0.22, 2.1, 15]}, "third": {"300 K": [0.027, 0.27, 2.6, 18], "600 K": [0.025, 0.25, 2.4, 15], "900 K": [0.022, 0.22, 2.1, 13]}}, "fermi_level_above_the_conduction_band_bottom_eV": {"300 K": [-0.08, -0.02, 0.07, 0.31], "600 K": [-0.22, -0.1, 0.04, 0.3], "900 K": [-0.38, -0.2, -0.01, 0.27]}, "conductivity_mass_in_electron_masses": {"300 K": [0.98, 0.99, 1.0, 1.6], "600 K": [1.1, 1.1, 1.1, 1.7], "900 K": [1.2, 1.3, 1.3, 1.9]}, "seebeck_mass_in_electron_masses": {"300 K": [0.93, 0.93, 0.94, 0.8], "600 K": [0.94, 0.94, 0.95, 0.8], "900 K": [0.94, 0.94, 0.94, 0.82]}, "highest_power_factor_over_relaxation_time_1e10_W_per_m_K2_s": {"300 K": 3.8, "600 K": 9.4, "900 K": 14}, "doping_at_that_power_factor_per_cm3": {"300 K": 7e+19, "600 K": 2e+20, "900 K": 2e+20}, "seebeck_coefficient_at_that_power_factor_microvolt_per_K": {"300 K": -137, "600 K": -151, "900 K": -167}, "gap_of_these_bands_eV": 4.88}, "ground_state": {"method": "r²SCAN+rVV10", "program": "dft", "energy_above_hull_meV_per_atom": 0, "magnetic_order": "none"}, "notes_on_the_results": {"notes": ["The bands are r²SCAN's, corrected by a fit to HSE06's own levels at 56 k-points. Near the edges the fit misses a point that is left out of it by about 11 meV, on average.", "The bands have a gap of 4.88 eV, against a gap of 3.48 eV in r²SCAN with spin–orbit coupling.", "Within 0.3 eV of their bottom, the conduction bands have minima at Γ (one valley). Near the valence band's top the fit misses one of HSE06's own levels by 43 meV.", "The remaining notes are on the crystal's structure and ground state.", "Learned potentials relaxed some other structures of this formula and put them higher, and DFT didn't calculate them, so one may still be lower."]}, "run_times": {"this_property": ["r²SCAN single point (15 atoms, 48 k-points): 10 s on 4 vCPUs (AMD EPYC).", "r²SCAN single point (15 atoms, 192 k-points): 14 s on 16 vCPUs (AMD EPYC).", "r²SCAN single point with band energies, 2 runs (15 atoms, 48 k-points): 8 s (bands at 51 k-points) and 16 s (bands at 185 k-points) on 16 vCPUs (AMD EPYC).", "r²SCAN+SOC single point with band energies, 4 runs (15 atoms, 48 k-points): from 11 s (bands at 8 k-points) to 42 s (bands at 98 k-points) on 16 vCPUs (AMD EPYC), summing to 1.8 min.", "Gaussian-process model of a hybrid's correction to the bands, 4 runs: 1 to 3 s each on 4 vCPUs, summing to 8 s.", "HSE06+SOC single point with band energies, 3 runs (15 atoms, 24 k-points, light settings): from 88 s (bands at 12 k-points) to 1.9 min (bands at 18 k-points) on 16 vCPUs (AMD EPYC), summing to 4.9 min.", "BoltzTraP2, band interpolation and Boltzmann transport (15 atoms, 24 bands, 160 irreducible k-points): 8 s on 4 vCPUs (Intel Xeon).", "BoltzTraP2, band interpolation and search for valleys (15 atoms, 24 bands, 160 irreducible k-points): 2 s on 4 vCPUs (Intel Xeon).", "Together these used 2.0 vCPU-hours."]}}